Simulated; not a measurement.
{"formula": "Sc3PdC", "space_group": "Imma", "property": "Bader charges", "method": {"name": "r²SCAN, with Bader's analysis of the density", "program": "our DFT code", "known_error": "In our tests on over 100 crystals, our DFT code's and VASP's mean charges of an element differed by 0.01 e in the median, and by about 0.3 e at most, in perchlorates, where our DFT code's match a calculation with all the electrons."}, "notes": ["A Bader charge is not an oxidation state: in a salt it's usually smaller, and in an alloy it also counts how the atoms share the space.", "Our own script averages the atoms' charges, and gives any maximum of the density on a bond between two like atoms of a non-metal or metalloid to those atoms.", "Electrons between the atoms, as in an electride, count as an atom's unless the density has a maximum there."], "caution": "The crystal's structure or ground state is in some doubt; see the notes after the results.", "structure": {"cell": {"a": 6.356, "b": 8.818, "c": 6.278}, "sites": [["Sc", "4e", 0, 0.25, 0.0863], ["Sc", "8g", 0.25, 0.5446, 0.25], ["Pd", "4e", 0, 0.25, 0.5086], ["C", "4a", 0, 0, 0]], "relaxed_in": "r²SCAN", "starting_structure": "a calculated one from the Alexandria database"}, "values": {"mean_charges_e": {"Sc": 1.58, "Pd": -2.4, "C": -2.34}, "mean_basin_volumes_Å3": {"Sc": 11.6, "Pd": 35.2, "C": 18.0}}, "ground_state": {"method": "r²SCAN", "program": "our DFT code", "energy_above_hull_meV_per_atom": 27, "magnetic_order": "ferromagnetic", "kind_of_order_is_decided_in_this_method": false}, "notes_on_the_results": {"notes": ["The remaining notes are on the crystal's structure and ground state.", "The magnetic order is undecided, since a rougher run with opposed spins, which are slight within the atomic spheres, ended near or below parallel spins and wasn't followed up. DFT often gives a metal weak moments that the real one lacks, so this one's may not be real."]}, "run_times": {"this_property": ["Our DFT code, r²SCAN single point with Bader charges (10 atoms, 8×8×8 k-mesh, spin-polarised): 33 s on 16 vCPUs (AMD EPYC)."]}}